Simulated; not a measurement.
{"formula": "GdMn4Al8", "space_group": "I4/mmm", "property": "surface energy and work function", "of": {"face": "(1 1 0)", "terminations": ["2 Al, with 2 Al at 0.73 Å and 2 Mn at 1.72 Å beneath it as cut", "GdMn2, with 2 Al at 1.41 Å beneath it as cut"]}, "method": {"name": "r²SCAN on a slab", "program": "dft", "known_error": "In our r²SCAN tests on four faces of Fe and Ni, work functions were 0.25 to 1.0 eV too low, and Fe's mean surface energy matched measurement; other magnets' are untested."}, "notes": ["The slab was started in the crystal's magnetic order, and no other was tried at the face.", "The surface stress is rough: in our test on one face of a metal, it went from 0.8 to 1.9 N/m with the mesh and the thickness.", "The moments are sizes, for each element's outermost atoms, however deep those lie. Each is within a sphere whose radius is about 0.4 of its atom's shortest bond, so a change in that bond at the face changes the value by that alone.", "The cut breaks 24.5 Mn–Al (2.58 to 2.70 Å), 18.4 Gd–Al (3.03 to 3.29 Å), 6.1 Al–Al (2.82 Å) and 6.1 Gd–Mn (3.39 Å) bonds per nm², for the two new faces together.", "The slab's two sides differ, so its energy and stress are their means, and any pair of numbers is in the order of the terminations.", "The slab is bare and stoichiometric. A learned potential (PET-OMat, with Tb for Gd) chose its cut and starting positions, from which r²SCAN relaxed it, with its middle held. A reconstruction may have been missed, and no other thickness was tried.", "The remaining notes are on the crystal's structure and ground state.", "r²SCAN can give a metal moments that are too large, or that the real one lacks, and can choose the wrong order."], "caution": "The crystal's structure or ground state is in some doubt; see the notes after the results.", "values": {"mean_surface_energy_J_per_m2": 1.71, "work_function_eV": [4.1, 3.4], "mean_tensile_surface_stress_averaged_over_directions_N_per_m": 0.6, "outer_atoms_move_out_from_slab_middle_A": [{"Al": -0.16}, {"Mn": 0.05, "Gd": -0.09}], "moment_within_spheres_of_topmost_atoms_μB": [{"Mn": 2.77, "Gd": 7.24}, {"Mn": 3.9, "Gd": 7.25}], "their_moment_within_spheres_in_the_crystal_μB": [{"Mn": 2.92, "Gd": 7.23}, {"Mn": 2.92, "Gd": 7.23}]}, "structure": {"cell": {"a": 8.843, "c": 5.224}, "sites": [["Gd", "2a", 0, 0, 0], ["Mn", "8f", 0.25, 0.25, 0.25], ["Al", "8i", 0.3428, 0, 0], ["Al", "8j", 0.2745, 0.5, 0]], "relaxed_in": "r²SCAN", "starting_structure": "a calculated one from the Open Quantum Materials Database", "slab": {"atoms": 26, "thickness_A": 12.5, "surface_cell": {"a": 5.22, "b": 6.78, "gamma": 67.3}}}, "ground_state": {"method": "r²SCAN", "program": "dft", "energy_above_hull_meV_per_atom": 0, "magnetic_order": "ferrimagnetic", "kind_of_order_is_decided_in_this_method": false}, "notes_on_the_results": {"notes": ["Another cut of this face gives 1.76 J/m², as the mean of its two sides.", "Another cut of this face gives 1.76 J/m².", "The remaining notes are on the crystal's structure and ground state.", "The magnetic order is undecided, since the lowest states are too close to rank with confidence."]}, "run_times": {"this_property": ["The learned potential PET-OMat, first guess at the structure, which DFT may not use (13 atoms): 10 s on 4 vCPUs (AMD EPYC).", "The learned potential PET-OMat, screening and relaxations of candidate slabs, 3 runs (at most 96 atoms): from 53 s (1 face) to 3.8 min (12 faces) on 16 vCPUs (AMD EPYC), summing to 5.8 min.", "r²SCAN relaxation in a fixed cell, 6 runs (spin-polarised, cell with vacuum): from 57 s (26 atoms, 49 k-points, 4 steps) to 6.6 min (78 atoms, 18 k-points, 5 steps) on 16 vCPUs, summing to 14 min.", "r²SCAN single point, 11 runs (spin-polarised): from 35 s (13 atoms, 11×11×11 k-mesh) to 6.4 min (78 atoms, 32 k-points, cell with vacuum) on 16 vCPUs, summing to 22 min.", "Together these used 11 vCPU-hours.", "These runs were for 6 cuts of its faces together."]}}